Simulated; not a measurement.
{"formula": "CsGaHP3O10", "space_group": "C2", "property": "second-order optical susceptibility", "method": {"name": "r²SCAN perturbation theory to third order, for the electrons at low frequency with the ions held", "program": "The DFT code, with our own scripts for the figures over directions", "known_error": "In our tests on 17 crystals with gaps over 1.5 eV in r²SCAN, a main entry was typically 15% from the one measured with infrared light and at worst 3 times it, in NaNO₂, and small entries were far rougher."}, "notes": ["The response has local fields but no excitons, and keeps r²SCAN's own gap, which is about 5.7 eV on its k-mesh, though a mesh can miss the band edges.", "d is half of χ⁽²⁾, in Voigt's notation with x along a, y along b and z normal to both. Symmetry, and Kleinman's at low frequency, gives the entries that aren't listed, and all change sign in the inverted crystal.", "A powder's d is Kurtz and Perry's root mean square over orientations, which ignores phase matching. The largest d is a size, without its sign.", "Miller's ratio is the powder's d over the cube of the mean linear susceptibility.", "The groups that contain hydrogen are held in one orientation here. In a real crystal such groups often turn or are disordered, which can average their share of the effect away.", "The remaining notes are on the crystal's structure and ground state.", "The gap in r²SCAN is typically 20 to 30% too narrow, by our tests."], "caution": "Some of these results are doubtful; see the notes after them.", "values": {"powder_d_pm_per_V": 0.34, "largest_d_with_pump_and_harmonic_polarised_alike_pm_per_V": 0.57, "light_polarised_for_that_d": "at θ = 48° from z and φ = 115° from x", "d_pm_per_V": {"d22": 0.34, "d23": 0.3, "d14": -0.26, "d16": -0.13}, "refractive_indices_for_light_polarised": {"at θ = 58° from z and φ = 0° from x": 1.542, "along b": 1.547, "at θ = 32° from z and φ = 180° from x": 1.566}, "miller_ratio_pm_per_V": 0.122}, "structure": {"cell": {"a": 9.066, "b": 8.756, "c": 6.23, "beta": 111.88}, "sites": [["Cs", "2a", 0, 0, 0], ["Ga", "2b", 0, 0.6645, 0.5], ["H", "2b", 0, 0.2541, 0.5], ["P", "2a", 0, 0.5678, 0], ["P", "4c", 0.1819, 0.3831, 0.3946], ["O", "4c", 0.0517, 0.6603, 0.8383], ["O", "4c", 0.0596, 0.2568, 0.3579], ["O", "4c", 0.1431, 0.4581, 0.1384], ["O", "4c", 0.1494, 0.8297, 0.534], ["O", "4c", 0.1658, 0.5103, 0.5495]], "relaxed_in": "r²SCAN", "starting_structure": "a measured one from the Crystallography Open Database"}, "ground_state": {"method": "r²SCAN", "program": "dft", "energy_above_hull_meV_per_atom": 0, "magnetic_order": "none"}, "notes_on_the_results": {"notes": ["A vibration at Γ is imaginary, at 387i cm⁻¹, so in r²SCAN the crystal would distort, unless zero-point motion or heat holds it. The values are for the structure as it stands."]}, "run_times": {"this_property": ["r²SCAN DFPT Raman tensors and χ⁽²⁾ with their ground state (16 atoms, 3×3×3 k-mesh, further k-points of its own for the field's response): 42 s on 16 vCPUs (AMD EPYC)."]}}